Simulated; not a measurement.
{"formula": "Ag2CuPdF6", "space_group": "P2_1/c", "property": "altermagnetism and spin splitting", "method": {"name": "r²SCAN+U (U = 3 eV on Cu)", "program": "dft", "known_error": "Its classing of a given order agreed with a second analysis for all 137 antiferromagnets in our tests, and r²SCAN overstated the largest splitting by 40% in the one metal that we set against photoemission (Yang et al., arXiv:2405.12575)."}, "notes": ["In the calculated order, spins are opposed in all of the Cu–Pd pairs at 3.95 Å and in none at 4.23 Å. The real crystal's pattern can be another.", "The remaining notes are on the crystal's structure and ground state.", "r²SCAN+U can choose the wrong magnetic order, or give one to a crystal that really has none.", "Where Cu is beyond divalent, the gap and the moments can be false: r²SCAN with a U gave both to LaCuO₃, whose films are paramagnetic metals (Wang et al., arXiv:2504.07369, 2025)."], "caution": "The crystal's structure or ground state is in some doubt; see the notes after the results.", "values": {"is_altermagnet": true, "largest_spin_moment_within_a_sphere_μB": 1.37, "wave_type": "d", "mean_splitting_in_the_top_1_eV_of_filled_states_eV": 0.011, "mean_splitting_in_the_bottom_1_eV_of_empty_states_eV": 0.005, "largest_splitting_in_those_filled_states_eV": 0.065, "is_clearly_below_other_sorts_of_order": true, "best_other_order_less_best_altermagnet_meV_per_magnetic_atom": 3.1}, "structure": {"cell": {"a": 5.583, "b": 5.593, "c": 10.036, "beta": 122.47}, "sites": [["Ag", "4e", 0.2344, 0.0457, 0.7483], ["Cu", "2a", 0, 0, 0], ["Pd", "2d", 0.5, 0, 0.5], ["F", "4e", 0.1366, 0.2163, 0.4525], ["F", "4e", 0.2276, 0.6905, 0.4481], ["F", "4e", 0.3495, 0.0267, 0.2537]], "relaxed_in": "r²SCAN+U (U = 3 eV on Cu)", "starting_structure": "a calculated one from the Alexandria database"}, "ground_state": {"method": "r²SCAN+U", "program": "dft", "energy_above_hull_meV_per_atom": 12, "magnetic_order": "antiferromagnetic"}, "notes_on_the_results": {"notes": ["It is an altermagnet, of d-wave type. No translation or inversion takes one spin's atoms to the other's, but a twofold screw rotation does. So the two spins' bands are split, with a sign that changes across two surfaces through Γ. Of the orders that were searched, the best that isn't an altermagnet lies 3.1 meV per Cu or Pd atom higher. That compares the best order of each sort on the structure and k-points of the search's rougher runs, and so leaves out what each gains by relaxing. An order that alternates from cell to cell is no altermagnet. For each of the 7 distinct ways to double the cell, the one that is most like this order was also run, with no atom moved from this order's own relaxed structure. The lowest of those, which alternates across the (001) planes, lies 3.1 meV per Cu or Pd atom higher. The energy that is given for the best other order counts the lowest of the doubled cells too.", "The splittings leave out spin–orbit coupling, and are between each band and the same band of the other spin at its k-point. A mean splitting is over a mesh of 251 k-points that is skewed to keep off the planes where symmetry allows no splitting. The largest splitting found in the top 1 eV of the filled states is 0.065 eV, between −0.92 and −0.86 eV from the valence top, at a point near k = (0.27, 0.15, −0.47). Bands are paired in order of energy, which understates a splitting where they cross. Here k is in the reciprocal axes of the conventional cell.", "The remaining notes are on the crystal's structure and ground state.", "Started from a learned potential's guess instead, DFT relaxes the crystal into another form, with space group P2_1/c and 13.36 Å³ per atom, which is 7 meV per atom lower, and which the energy above the hull doesn't count.", "The crystal has moments on Pd, which has no U, and in our tests on such compounds the gap in r²SCAN+U was typically a third of HSE06's."]}, "run_times": {"this_property": ["r²SCAN+U single point with band energies (20 atoms, 150 k-points, bands at 125 k-points, spin-polarised): 48 s on 16 vCPUs (AMD EPYC).", "r²SCAN+U single point, 8 runs (spin-polarised): from 24 s (20 atoms, 96 k-points) to 95 s (40 atoms, 48 k-points) on 16 vCPUs (AMD EPYC), summing to 8.7 min.", "Together these used 2.5 vCPU-hours."]}}